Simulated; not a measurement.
{"subject": "4H-SiC with S on 6.25% of the Si sites (3.0×10²¹ cm⁻³)", "series": ["Dopants on 6.25% of the Si sites of 4H-SiC (3.0×10²¹ cm⁻³)", "S on Si in 4H-SiC"], "host": {"name": "4H-SiC", "space_group": "P6_3mc", "conventional_vectors_ang": {"a": [1.539, -2.665, 0.0], "b": [-3.078, 0.0, 0.0], "c": [0.0, 0.0, -10.077]}, "about": "Its lattice was relaxed beforehand in our DFT code, with r²SCAN.", "conduction_edge_at": "M", "valence_edge_at": "Γ"}, "cell": {"about": "One neutral dopant in a periodic cell with the undoped lattice, so the dopants form an ordered array, all of them substitutional, with no pairs, clusters or compensating defects. It doesn't show whether so much can be dissolved, or how much of it would be active in a real sample. In particular, one neutral dopant can't form a negative DX centre by taking another's electron.", "formula": "Si15C16S", "nearest_dopants_apart_ang": 6.2, "vectors_ang": [[6.156, 0.0, 0.0], [-3.078, 5.331, 0.0], [0.0, 0.0, 10.077]]}, "structure": {"method": "r²SCAN in VASP 6.6.1 (our patched build), on a k-mesh of 4×4×4, shifted off Γ, with our own optimiser. PBEsol first relaxed 12 starts with no symmetry in a cell of 72 atoms: the dopant on each of the 2 distinct sites, and on the best one or two, with its neighbours moved out or in, with a bond broken in either of two ways, and shaken. r²SCAN then relaxed the lowest few there, each with the symmetry that it nearly had, and the best once more with no symmetry and a bond stretched. The lowest, and up to three others that might be lower at this concentration, were then relaxed in this cell. A form with less symmetry is taken only if it's lower by about 0.03 eV. In r²SCAN, a dopant whose valence differs from the replaced atom's began with a moment, and unless one is given lost it, or was lower without it. A hybrid's own relaxation, which wasn't run, might trap a carrier that this leaves free.", "known_error": "The search can miss a lower form for a dopant with two or more spare electrons. ", "site": "Si 2a, beside 4 C (quasi-cubic)", "point_group": "m", "keeps_the_site's_symmetry": false, "dopant's_move_ang": 0.14, "bonds_ang": ["C 1.795", "C 1.835", "C 1.835", "C 2.553"], "the_replaced_atom's_bonds_ang": ["C 1.883", "C 1.883", "C 1.883", "C 1.889"], "atoms_near_the_dopant_ang": ["S 0.000 0.000 0.000", "C -0.079 -0.045 1.792", "C 0.008 -1.694 -0.704", "C -1.463 0.854 -0.704", "C 2.043 1.180 -0.977", "Si 1.530 -0.904 2.392", "Si -0.018 1.777 2.392", "Si -1.604 -0.926 2.399", "Si -3.035 0.019 -0.158", "Si -1.501 -2.637 -0.158"], "other_forms": [{"energy_over_it_eV": 0.37, "site": "Si 2b, beside 4 C (hexagonal)", "point_group": "m", "keeps_the_site's_symmetry": false, "dopant's_move_ang": 0.6, "bonds_ang": ["C 1.791", "C 1.814", "C 1.814", "C 2.590"]}, {"energy_over_it_eV": 0.44, "site": "Si 2b, beside 4 C (hexagonal)", "point_group": "3m", "keeps_the_site's_symmetry": true, "dopant's_move_ang": 0.55, "bonds_ang": ["C 1.851", "C 1.851", "C 1.851", "C 2.541"]}]}, "lattice_strain": {"method": "r²SCAN in VASP 6.6.1 (our patched build): the doped cell's stress, less the undoped cell's and corrected for the plane waves' cutoff and the forces left on its atoms, over the host's stiffness. This is the strain that would free the cell, to first order, averaged over the dopant's orientations. It includes the free carriers' own effect. The bands below are at the undoped lattice, and the gap's further change is the undoped host's under this strain, in r²SCAN.", "known_error": "Against measured lattices, for 17 dopants in Si, Ge, diamond, GaAs, GaSb and two oxides, the median error in the strain over the dopants' density was 0.25 Å³, or 9%, with every sign right, which passed our check. In those oxides, Nb's in SrTiO₃ was 1% too large, and Sn's in In₂O₃ 37% too small. It has no layered host.", "mean_linear_strain_percent": 0.385, "by_axis_percent": {"across c": 0.469, "along c": 0.218}, "linear_strain_over_the_dopants'_density_ang3": 1.27, "gap's_further_change_eV": 0.01}, "bands": {"method": "Each method is a self-consistent run in VASP 6.6.1 (our patched build) on the structure above, with a Gaussian smearing of 0.08 eV and no spin–orbit coupling. Our own script unfolds its orbitals by projecting them on the host's Bloch states. A doped cell's band edge is where most of the weight of the host's edge state has gone, so the dopant's own states may lie in the gap beyond it. Where the dopant splits degenerate states, an edge or valley is the mean of those that fold onto one k-point of the cell. Changes are from the same cell with no dopant, and an edge's own shift is against the mean potential at the cores of the host's atoms beyond the dopant's neighbours. A share on an atom is that of the weight within all the atoms' spheres. Carriers count as free where over half of their orbital (or 35%, if that gives a whole number of them) lies on the host's few states nearest the edge, or nearly all on its nearest dozen, and the edge itself holds some. Two filled orbitals that share one such state evenly count as one. The plane waves reach 430 eV, with the PAW files C_GW, S_GW and Si_GW. Levels are from the doped cell's valence edge, and their ranges are over the k-points that were run. The dopant's own are the states with over a quarter of their weight on it, within the energies that were looked at.", "known_error": "Which of a dopant's carriers are bound, and its own levels, weren't checked against measurements, and one dopant in a cell can't be a mixture of charge states. Mo on 6.25% of In₂O₃'s In sites has no free electrons here in HSE06, though measured Mo-doped films have 2 to 5×10²⁰ cm⁻³. In our tests on F in ZnO and Al in Si, a cutoff of 620 eV with finer grids moved the meta-GGAs' change of gap, Fermi level and mass by at most 1%. For Al in 54 atoms of Si, a finer k-mesh moved HSE06's by 3%, 1% and under 1%. The array's shape matters. For 147 dopants in two shapes of cell, scaled to one concentration, r²SCAN's change of gap differed by a median of 0.012 eV (28% of it), and for one in ten by over 0.04 eV, or more than its own size.", "HSE06, a screened hybrid": {"k_mesh": "3×3×3, through Γ", "spin": "It was run without spin.", "outcome": "It gives no free carriers.", "undoped_gap_eV": 3.137, "gap_change_eV": -0.049, "conduction_edge": {"shift_eV": -0.034, "weight_kept_percent": 89, "on_the_dopant_percent": 9.1, "split_between": [{"shift_eV": -0.269, "weight_percent": 24}, {"shift_eV": -0.095, "weight_percent": 19}, {"shift_eV": -0.045, "weight_percent": 25}, {"shift_eV": 0.228, "weight_percent": 13}]}, "valence_edge": {"shift_eV": 0.016, "weight_kept_percent": 84, "on_the_dopant_percent": 3.9, "split_between": [{"shift_eV": -0.076, "weight_percent": 44}, {"shift_eV": 0.151, "weight_percent": 37}]}, "gap_between_the_cell's_filled_and_empty_bands_at_the_k_points_run_eV": 0.808, "impurity_bands_in_the_gap": [{"range_at_its_few_k_points_eV": [0.47, 2.04], "on_the_dopant_percent": 27, "on_its_neighbours_percent": 44, "can_hold_electrons": 2}], "energies_looked_at_eV": [-1.0, 6.5], "notes": ["The cell's own gap is narrower than that between these edges, since other states lie between them.", "Its k-mesh is too coarse to give a wide band's mean level or filling, and may part one such band into several entries."]}, "r²SCAN, a meta-GGA": {"k_mesh": "6×6×6, shifted off Γ", "spin": "It was run without spin.", "outcome": "It gives no free carriers.", "undoped_gap_eV": 2.605, "gap_change_eV": -0.063, "conduction_edge": {"shift_eV": -0.048, "weight_kept_percent": 88, "on_the_dopant_percent": 10.0, "split_between": [{"shift_eV": -0.278, "weight_percent": 24}, {"shift_eV": -0.111, "weight_percent": 19}, {"shift_eV": -0.06, "weight_percent": 25}, {"shift_eV": 0.23, "weight_percent": 12}]}, "valence_edge": {"shift_eV": 0.015, "weight_kept_percent": 82, "on_the_dopant_percent": 3.6, "split_between": [{"shift_eV": -0.074, "weight_percent": 44}, {"shift_eV": 0.156, "weight_percent": 35}]}, "gap_between_the_cell's_filled_and_empty_bands_at_the_k_points_run_eV": 0.393, "impurity_bands_in_the_gap": [{"mean_eV": 1.43, "range_eV": [0.43, 1.92], "filled_percent": 100, "on_the_dopant_percent": 28, "on_its_neighbours_percent": 43, "can_hold_electrons": 2}], "energies_looked_at_eV": [-0.9, 5.9], "notes": ["The cell's own gap is narrower than that between these edges, since other states lie between them."]}, "TASK, a meta-GGA made for band gaps": {"k_mesh": "6×6×6, shifted off Γ", "spin": "It was run without spin.", "outcome": "It gives no free carriers.", "undoped_gap_eV": 2.955, "gap_change_eV": -0.089, "conduction_edge": {"shift_eV": -0.064, "weight_kept_percent": 87, "on_the_dopant_percent": 12.0, "split_between": [{"shift_eV": -0.304, "weight_percent": 24}, {"shift_eV": -0.111, "weight_percent": 21}, {"shift_eV": -0.061, "weight_percent": 25}, {"shift_eV": 0.272, "weight_percent": 10}]}, "valence_edge": {"shift_eV": 0.025, "weight_kept_percent": 81, "on_the_dopant_percent": 3.6, "split_between": [{"shift_eV": -0.067, "weight_percent": 44}, {"shift_eV": 0.183, "weight_percent": 33}]}, "gap_between_the_cell's_filled_and_empty_bands_at_the_k_points_run_eV": 0.596, "impurity_bands_in_the_gap": [{"mean_eV": 1.52, "range_eV": [0.49, 2.03], "filled_percent": 100, "on_the_dopant_percent": 29, "on_its_neighbours_percent": 43, "can_hold_electrons": 2}], "dopant's_own_levels": [{"shell": "p", "lies": "in the gap", "mean_eV": 1.6, "range_eV": [0.72, 2.03], "filled_percent": 100, "on_the_dopant_percent": 29}], "energies_looked_at_eV": [-1.0, 6.4], "notes": ["The cell's own gap is narrower than that between these edges, since other states lie between them."]}, "LAK, a meta-GGA made for gaps and bonding": {"k_mesh": "6×6×6, shifted off Γ", "spin": "It was run without spin.", "outcome": "It gives no free carriers.", "undoped_gap_eV": 3.008, "gap_change_eV": -0.103, "conduction_edge": {"shift_eV": -0.067, "weight_kept_percent": 87, "on_the_dopant_percent": 11.0, "split_between": [{"shift_eV": -0.302, "weight_percent": 23}, {"shift_eV": -0.14, "weight_percent": 19}, {"shift_eV": -0.085, "weight_percent": 24}, {"shift_eV": 0.227, "weight_percent": 13}]}, "valence_edge": {"shift_eV": 0.036, "weight_kept_percent": 84, "on_the_dopant_percent": 4.8, "split_between": [{"shift_eV": -0.067, "weight_percent": 43}, {"shift_eV": 0.18, "weight_percent": 37}]}, "gap_between_the_cell's_filled_and_empty_bands_at_the_k_points_run_eV": 0.65, "impurity_bands_in_the_gap": [{"mean_eV": 1.55, "range_eV": [0.58, 2.02], "filled_percent": 100, "on_the_dopant_percent": 27, "on_its_neighbours_percent": 44, "can_hold_electrons": 2}], "energies_looked_at_eV": [-1.0, 6.2], "notes": ["The cell's own gap is narrower than that between these edges, since other states lie between them."]}, "agreement": "The methods agree on the number of free carriers. At the undoped lattice the gap narrows in HSE06, r²SCAN, TASK and LAK."}, "run_times": ["PBEsol relaxation of a doped cell in VASP, 12 runs (72 atoms): 183 to 726 s each on 8 vCPUs (AMD EPYC, Intel Xeon).", "r²SCAN relaxation of a doped cell in VASP, 6 runs (72 atoms): 399 to 1,271 s each on 32 vCPUs (AMD EPYC, Intel Xeon).", "r²SCAN relaxation of a doped cell in VASP, 2 runs (32 atoms): 394 to 413 s each on 16 vCPUs (AMD EPYC).", "r²SCAN relaxation of a doped cell in VASP (32 atoms): 363 s on 8 vCPUs (AMD EPYC).", "r²SCAN bands of the doped cell in VASP (32 atoms): 383 s on 16 vCPUs (Intel Xeon).", "r²SCAN stress of the doped cell in VASP (32 atoms): 352 s on 16 vCPUs (Intel Xeon).", "r²SCAN stress of the undoped cell in VASP (32 atoms): 356 s on 8 vCPUs (AMD EPYC).", "r²SCAN bands of the undoped cell in VASP (32 atoms): 197 s on 16 vCPUs (AMD EPYC).", "TASK bands of the doped cell in VASP (32 atoms): 395 s on 16 vCPUs (Intel Xeon).", "TASK bands of the undoped cell in VASP (32 atoms): 255 s on 16 vCPUs (AMD EPYC).", "LAK bands of the doped cell in VASP (32 atoms): 351 s on 16 vCPUs (AMD EPYC).", "LAK bands of the undoped cell in VASP (32 atoms): 255 s on 16 vCPUs (AMD EPYC).", "HSE06 bands of the doped cell in VASP (32 atoms): 877 s on 32 vCPUs (Intel Xeon).", "HSE06 bands of the undoped cell in VASP (32 atoms): 1,070 s on 32 vCPUs (Intel Xeon)."]}